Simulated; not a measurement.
{"material": "amorphous Ge₃₅Te₃₄S₃₁", "nominal_atomic_percent": {"Ge": 35.0, "S": 31.0, "Te": 34.0}, "how_its_cells_were_made": "A learned potential (a NEP) cooled 6 melts of about 100 atoms (starting temperature 1200 K) at 0.7 K/ps, under 0.3 GPa, and another, PET-MAD, annealed them. VASP, in r²SCAN+rVV10 without spin, then relaxed each glass's atoms and volume at 0 K. The melts were cooled under a load, which was chosen to bring six trial glasses near their measured densities. So fast a quench leaves more disorder than a real glass has, and the composition may really crystallise or unmix.", "cell": "Number 2 of 6. One cell's values scatter about the glass's.", "atoms_in_the_cell": {"Ge": 35, "S": 31, "Te": 34}, "structure": {"method": "A learned potential's quench, last relaxed in r²SCAN+rVV10 by our DFT code.", "cubic_cell_side_angstrom": 14.482, "positions_angstrom": {"Ge": [[10.75, 11.16, 8.85], [13.07, 8.25, 13.88], [7.65, 14.21, 11.34], [13.31, 10.48, 11.1], [11.16, 1.48, 5.69], [11.69, 5.09, 14.0], [1.5, 6.8, 1.3], [6.01, 3.17, 13.5], [4.73, 5.18, 1.8], [6.56, 14.31, 4.38], [1.13, 2.24, 6.49], [8.86, 7.1, 13.42], [7.48, 11.58, 13.53], [6.61, 6.34, 4.63], [0.49, 2.17, 9.76], [10.11, 7.26, 6.52], [8.89, 5.12, 6.81], [12.99, 8.6, 8.23], [11.11, 1.71, 12.95], [14.15, 0.92, 3.83], [5.02, 11.3, 13.93], [8.51, 11.83, 2.77], [12.62, 13.79, 10.3], [3.61, 12.14, 2.65], [3.0, 12.92, 6.92], [11.57, 2.12, 2.03], [3.86, 0.8, 10.29], [2.23, 9.35, 6.7], [10.06, 6.03, 3.13], [1.45, 5.41, 8.35], [8.14, 4.1, 12.6], [7.26, 1.83, 7.12], [3.28, 4.0, 11.3], [2.11, 9.08, 3.11], [10.6, 10.65, 14.42]], "S": [[1.87, 1.0, 8.44], [3.02, 8.4, 1.18], [10.79, 13.39, 9.04], [9.33, 4.85, 14.39], [1.57, 11.21, 2.85], [3.45, 8.75, 4.89], [13.92, 10.28, 13.24], [12.94, 1.29, 9.37], [8.32, 10.36, 0.78], [12.35, 3.47, 12.51], [5.05, 10.75, 1.62], [8.87, 13.23, 13.34], [14.27, 12.26, 10.14], [4.54, 2.97, 9.83], [11.48, 6.68, 4.86], [11.08, 10.45, 10.95], [10.06, 1.68, 0.42], [13.41, 0.85, 1.7], [12.44, 10.61, 7.45], [2.5, 4.81, 1.4], [11.19, 7.33, 8.51], [0.43, 7.58, 3.13], [14.18, 4.16, 8.93], [4.56, 4.8, 12.97], [8.26, 4.74, 4.62], [8.08, 6.01, 11.48], [1.32, 11.33, 6.51], [10.11, 1.73, 3.63], [14.18, 8.69, 10.12], [0.17, 6.63, 13.98], [4.63, 5.6, 3.97]], "Te": [[4.94, 12.18, 4.95], [7.23, 14.01, 1.9], [12.67, 11.44, 3.42], [7.5, 8.12, 2.99], [0.26, 7.31, 6.74], [5.54, 0.73, 12.8], [12.45, 13.99, 12.85], [3.0, 14.21, 1.2], [13.32, 3.25, 4.87], [2.88, 12.61, 13.41], [4.68, 11.74, 8.7], [8.57, 14.11, 6.05], [6.65, 4.84, 8.05], [5.86, 7.26, 6.96], [2.79, 4.33, 6.48], [11.71, 8.69, 1.55], [11.51, 7.09, 12.16], [2.23, 1.0, 4.33], [9.23, 9.54, 5.63], [7.54, 9.83, 11.54], [3.55, 9.13, 8.89], [5.88, 0.06, 8.68], [12.85, 13.53, 5.23], [10.88, 12.71, 1.76], [5.49, 2.06, 5.03], [5.97, 2.93, 1.6], [12.62, 4.5, 2.24], [8.36, 10.43, 8.09], [6.24, 7.06, 0.66], [2.61, 6.38, 10.46], [10.44, 3.34, 7.64], [4.99, 9.18, 12.33], [1.41, 2.35, 12.19], [9.2, 2.03, 11.14]]}}, "density": {"method": "The volume that VASP's r²SCAN+rVV10 gave after the learned potential's quench.", "known_error": "It was about 4% under the measured density in 32 chalcogenide glasses and films.", "g_per_cm3": 4.3}, "thermal_conductivity": {"method": "Calculated by the harmonic theory of Allen and Feldman, in r²SCAN+rVV10 without spin, by our plane-wave PAW DFT code. That relaxed the cell's atoms again at its volume, to 0.003 eV/Å, and found its force constants by perturbation theory, at 300 eV and Γ. They were interpolated to 4×4×4 wavevectors, with the long-ranged forces of the Born charges. A mode's diffusivity sums its couplings to the others by the heat flux, and we gave that sum's delta function a Gaussian's standard deviation of 0.44 meV, which is four spacings of the lower half of the modes. The modes have Bose–Einstein statistics, and the structure is frozen at every temperature. Anharmonicity, the long free paths of sound waves, any electrons' heat and a film's interfaces are left out.", "known_error": "It usually reads low, and it failed its check on changes. For about 35 chalcogenide glasses and films at room temperature, it gave a median of about 0.75 of the measured value, and 0.6 to 1.15 for eight in ten. Most bulk selenides read about 0.7, as did Ge₂Sb₂Te₅, the best-measured film, while one laboratory's films and two Te-rich glasses mostly read high. It followed the changes among bulk Ge–Ga–Se glasses, but among like tellurides it did worse than assuming none. Other temperatures are unchecked, and many such glasses soften or crystallise below 600 K.", "cautions": ["Some of these results are doubtful; see the notes after them."], "at_300_k_w_per_m_k": 0.151, "along_x_y_and_z_at_300_k_w_per_m_k": [0.15, 0.17, 0.132], "by_temperature_w_per_m_k": {"100 K": 0.134, "150 K": 0.143, "200 K": 0.147, "250 K": 0.149, "300 K": 0.151, "400 K": 0.152, "500 K": 0.153, "600 K": 0.153}, "notes_on_the_results": {"cautions": ["In this cell, some interpolated modes away from Γ are imaginary, and are left out."]}}, "dielectric_response": {"method": "Perturbation theory in r²SCAN+rVV10 by our DFT code, on one shifted k-point, with the ions' part from the harmonic modes at Γ. One soft mode can dominate that part in a cell.", "known_error": "These weren't checked against measurements, and defect levels in a quenched cell's gap can inflate them. In 99 chalcogenide cells the electronic constant was a median 6% above that of a method in VASP, and the static one 9%. In this cell, the program warned that the k-points may be too few for this response.", "electronic_dielectric_constant": 10.4, "static_dielectric_constant": 25.6, "mean_born_charges_e": {"Ge": 2.34, "S": -1.8, "Te": -0.77}}, "run_times": ["r²SCAN+rVV10 relaxation, perturbation theory with a field and Allen–Feldman sums in our DFT code (100 atoms): 903 s on 16 vCPUs (AMD EPYC)."]}